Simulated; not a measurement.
{"formula": "LiSr2CuAs2", "space_group": "P-6m2", "property": "electric field gradients and quadrupole couplings", "method": {"name": "r²SCAN", "program": "dft", "known_error": "In our tests on 74 crystals, 83 quadrupole couplings of various elements lay typically 10% from the measured ones, and within 25% four times in five, though small ones can be far off."}, "notes": ["The gradients are for atoms at rest. Vzz is the tensor's principal value of largest size. A coupling is the size of eQVzz/h, for the isotope's tabulated quadrupole moment Q (Stone, IAEA, INDC(NDS)-0833, 2021). A site's number counts its element's sites in the structure's order."], "values": {"sites": {"Li": {"Vzz_1e21_V_per_m2": 0.37, "asymmetry": 0.0, "isotope": "7Li", "quadrupole_coupling_size_MHz": 0.357, "highest_NQR_line_MHz": 0.179}, "Sr": {"Vzz_1e21_V_per_m2": -1.78, "asymmetry": 0.0, "isotope": "87Sr", "quadrupole_coupling_size_MHz": 13.1, "highest_NQR_line_MHz": 2.19}, "Cu": {"Vzz_1e21_V_per_m2": 9.08, "asymmetry": 0.0, "Vzz_axis": "along c", "isotope": "63Cu", "quadrupole_coupling_size_MHz": 48.3, "highest_NQR_line_MHz": 24.1}, "As1": {"Vzz_1e21_V_per_m2": -6.94, "asymmetry": 0.0, "isotope": "75As", "quadrupole_coupling_size_MHz": 52.2, "highest_NQR_line_MHz": 26.1}, "As2": {"Vzz_1e21_V_per_m2": 5.23, "asymmetry": 0.0, "isotope": "75As", "quadrupole_coupling_size_MHz": 39.3, "highest_NQR_line_MHz": 19.7}}}, "structure": {"cell": {"a": 4.347, "c": 8.392}, "sites": [["Li", "1a", 0, 0, 0], ["Sr", "2h", "1/3", "2/3", 0.2503], ["Cu", "1f", "2/3", "1/3", 0.5], ["As", "1b", 0, 0, 0.5], ["As", "1e", "2/3", "1/3", 0]], "relaxed_in": "r²SCAN", "starting_structure": "a calculated one from the Open Quantum Materials Database"}, "ground_state": {"method": "r²SCAN", "program": "dft", "energy_above_hull_meV_per_atom": 15, "magnetic_order": "none"}, "notes_on_the_results": {"notes": ["By Löwdin's projections, Cu's d orbitals hold 9.78 electrons, and dxy + dx²−y² − (dxz + dyz)/2 − dz² is −0.03, with z along the axis of Vzz. These counts move charge from anions to cations, so they compare only between sites with like neighbours, and to about 0.03 electron. A positive imbalance makes Vzz more positive, but uneven p orbitals, which aren't counted, often outweigh it.", "The remaining notes are on the crystal's structure and ground state.", "At its size, the gap in r²SCAN is typically 20 to 40% too narrow, by our tests, and can be under half the real one."]}, "run_times": {"this_property": ["r²SCAN single point with electric field gradients (6 atoms, 405 k-points): 16 s on 4 vCPUs (Intel Xeon).", "r²SCAN single point (6 atoms, 405 k-points): 6 s on 4 vCPUs (AMD EPYC).", "Together these used 88 vCPU-seconds."]}}